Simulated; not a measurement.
{"formula": "Cs2Ag2ZrSe2S2", "space_group": "C2", "property": "band gap", "method": {"name": "HSE06, without phonons or spin–orbit coupling, but for the values that name the coupling", "program": "dft", "known_error": "In our tests on nine compounds of Cu with an early transition metal, HSE06 was usually too wide, by 0.3 eV on average, and in two such oxides of Ag it was within 0.25."}, "notes": ["Coordinates of k are in the reciprocal axes of the conventional cell."], "values": {"band_gap_eV": 2.89, "gap_type": "indirect", "valence_top_at": "zone-boundary point k = (0.5, 0.5, −0.5)", "conduction_bottom_at": "zone-boundary point k = (0, 1, 0)", "least_direct_gap_eV": 3.35, "least_direct_gap_at": "zone-boundary point k = (0, 1, 0)", "band_gap_with_spin_orbit_eV": 2.87}, "structure": {"cell": {"a": 6.184, "b": 14.071, "c": 6.176, "beta": 91.24}, "sites": [["Cs", "4c", 0.2442, 0, 0.7297], ["Ag", "2a", 0, 0.24, 0], ["Ag", "2b", 0, 0.742, 0.5], ["Zr", "2a", 0, 0.7434, 0], ["Se", "4c", 0.2417, 0.8491, 0.2383], ["S", "4c", 0.2217, 0.6423, 0.778]], "relaxed_in": "r²SCAN+rVV10", "starting_structure": "a calculated one from the Open Quantum Materials Database"}, "ground_state": {"method": "r²SCAN+rVV10", "program": "dft", "energy_above_hull_meV_per_atom": 23, "band_gap_eV": 2.34, "magnetic_order": "none"}, "notes_on_the_results": {"notes": ["The gap with spin–orbit coupling is HSE06's, less the 0.02 eV that the coupling takes from the gap in r²SCAN on this structure."]}, "run_times": {"this_property": ["HSE06 single point with band energies (9 atoms, 32 k-points, bands at 3 k-points): 27 s on 16 vCPUs (Intel Xeon).", "r²SCAN single point, 2 runs (9 atoms): 10 s (32 k-points) and 30 s (144 k-points) on 4 vCPUs (Intel Xeon).", "r²SCAN single point with band energies (9 atoms, 32 k-points, bands at 91 k-points): 19 s on 16 vCPUs (Intel Xeon).", "r²SCAN single point with band energies (9 atoms, 32 k-points, bands at 32 k-points): 44 s on 4 vCPUs (Intel Xeon).", "r²SCAN+SOC single point with band energies (9 atoms, 32 k-points, with a search for the band edges over many further k-points): 1.9 min on 16 vCPUs (Intel Xeon).", "Together these used 48 vCPU-minutes.", "Of these, the runs added for a study of the band edges with spin–orbit coupling (methods run: r²SCAN, r²SCAN+SOC) used 41 vCPU-minutes.", "A calculation may also rest on runs that weren't added for it."]}}